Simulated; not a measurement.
{"formula": "Nb3Br8", "space_group": "R-3m", "property": "magnetic ground state among collinear orders", "method": {"name": "r²SCAN+rVV10", "program": "dft", "known_error": "On insulators without a U in our tests, it told rightly whether a magnet has a net moment or is an antiferromagnet in 124 of 135, missed measured ordered moments by 0.4 μB on average, and gave an order to 9 of 22 that really have none. Its competing phases and elements may have used one too. Put on one zero, their energies agreed within 0.13 meV per atom in nine of ten, but about one magnetic run in fifty ended in another state."}, "notes": ["The moments are spins alone, and a site's is that within a sphere whose radius is about 0.4 of its atom's shortest bond."], "caution": "Some of these results are doubtful; see the notes after them.", "values": {"magnetic_order": "antiferromagnetic", "kind_of_order_is_decided_in_this_method": true, "net_moment_μB_per_formula_unit": 0.0, "site_moments_μB": {"Nb": [0.17, -0.17]}, "list_of_orders": [{"order": "the ground state's order (spins opposed in none of the Nb–Nb pairs at 4.23 Å, all at 6.46 Å and all at 6.89 Å)", "energy_meV_per_magnetic_atom": -11.4}, {"order": "spins opposed in none of the Nb–Nb pairs at 4.23 Å, none at 6.46 Å and all at 6.89 Å", "energy_meV_per_magnetic_atom": -11.1}, {"order": "spins opposed in 2/3 of the Nb–Nb pairs at 4.23 Å, 2/3 at 6.46 Å and all at 6.89 Å", "energy_meV_per_magnetic_atom": -10.2}, {"order": "spins opposed in none of the Nb–Nb pairs at 4.23 Å, all at 6.46 Å and none at 6.89 Å", "energy_meV_per_magnetic_atom": -0.4}, {"order": "parallel spins", "energy_meV_per_magnetic_atom": 0}]}, "structure": {"cell": {"a": 7.087, "c": 39.099}, "sites": [["Nb", "18h", 0.1343, 0.8657, 0.4154], ["Br", "6c", 0, 0, 0.2151], ["Br", "6c", 0, 0, 0.3648], ["Br", "18h", 0.1636, 0.8364, 0.9546], ["Br", "18h", 0.1666, 0.8334, 0.5398]], "relaxed_in": "r²SCAN+rVV10", "starting_structure": "a measured one from the Crystallography Open Database"}, "measured": ["Measurements find no magnetic order, by magnetic susceptibility, on an assembly of single crystals (with a singlet ground state; Pasco et al., arXiv:1907.10108, 2019)."], "ground_state": {"method": "r²SCAN+rVV10", "program": "dft", "energy_above_hull_meV_per_atom": 0}, "notes_on_the_results": {"notes": ["By their coarse meshes of k-points, the list's energies can be several meV off.", "Spins are parallel out to 6.18 Å, and opposed in all of the Nb–Nb pairs at 6.47 Å and in all at 6.82 Å. The spins form alternating (001) layers, 6.4 to 6.6 Å apart.", "This is the lowest state found from 17 collinear starts. The list's distances and energies, per Nb, are from rougher runs with fewer k-points, on the structure relaxed from parallel spins. With the two compared states relaxed and with the full k-points, this state lies 12.2 meV per Nb below parallel spins. The list leaves out further states, from +1.1 up.", "Where a spin is spread over several atoms, as here, the gap in r²SCAN+rVV10 was typically about half of HSE06's in our tests."]}}